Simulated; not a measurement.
{"formula": "Na2LiAlF6", "space_group": "P2_1/c", "property": "Seebeck coefficient against doping and temperature", "of": {"carriers": "electrons"}, "method": {"name": "Boltzmann equation at a constant relaxation time, on r²SCAN's bands with spin–orbit coupling", "program": "The DFT code and BoltzTraP2 26.3.1", "known_error": "In our only tests with gaps over 1 eV in r²SCAN, on three oxides and TiCoSb, whose gaps reach 2.2 eV, it fell short of all 14 measured coefficients, typically by a third."}, "notes": ["BoltzTraP2 interpolated the bands from 148 k-points that symmetry leaves distinct, and misses further points near the edges by about 1 meV.", "Each mass is that of one parabolic band with as many electrons and the same conductivity or Seebeck coefficient.", "The values without an axis are for grains of all orientations side by side. In so low a symmetry the axes are the conductivity's principal ones, which are found anew at each doping and temperature.", "While one sign of carrier conducts, the coefficient depends on how the relaxation time changes with energy, and not on its length. The second set of values has scattering in proportion to the density of states, which in doped crystals missed measurements by more, nearly always falling short, and sometimes had the wrong sign.", "The highest power factor is sought among the dopings of 10¹⁷ to 10²¹ per cm³ that give the coefficient the carriers' own sign, and leave the Fermi level within 0.5 eV of the gap.", "Doping only moves the Fermi level in the static crystal's bands, which is crude at 10²¹ per cm³. Phonon drag and polarons are left out, and whether the crystal can be so doped or so heated isn't calculated.", "The remaining notes are on the crystal's structure and ground state.", "The gap of a halide in r²SCAN is typically 25 to 35% too narrow, by our tests."], "caution": "Some of these results are doubtful; see the notes after them.", "values": {"net_doping_per_cm3": [1e+18, 1e+19, 1e+20, 1e+21], "seebeck_coefficient_microvolt_per_K": {"300 K": [-426, -233, -80, null], "600 K": [-516, -319, -140, null], "900 K": [-568, -371, -184, null]}, "seebeck_coefficient_with_scattering_by_density_of_states_microvolt_per_K": {"300 K": [-377, -190, -55, null], "600 K": [-469, -274, -104, null], "900 K": [-521, -325, -143, null]}, "seebeck_coefficient_by_axis_microvolt_per_K": {"best conducting": {"300 K": [-426, -233, -79, null], "600 K": [-515, -319, -140, null], "900 K": [-568, -371, -184, null]}, "second": {"300 K": [-426, -233, -79, null], "600 K": [-515, -319, -140, null], "900 K": [-569, -372, -184, null]}, "third": {"300 K": [-426, -233, -80, null], "600 K": [-516, -319, -140, null], "900 K": [-568, -371, -184, null]}}, "conductivity_over_relaxation_time_1e18_per_ohm_m_s": {"300 K": [0.047, 0.47, 4.6, null], "600 K": [0.047, 0.47, 4.6, null], "900 K": [0.046, 0.46, 4.6, null]}, "conductivity_over_relaxation_time_by_axis_1e18_per_ohm_m_s": {"best conducting": {"300 K": [0.048, 0.47, 4.7, null], "600 K": [0.047, 0.47, 4.6, null], "900 K": [0.046, 0.46, 4.6, null]}, "second": {"300 K": [0.047, 0.47, 4.6, null], "600 K": [0.047, 0.47, 4.6, null], "900 K": [0.046, 0.46, 4.6, null]}, "third": {"300 K": [0.047, 0.47, 4.6, null], "600 K": [0.047, 0.46, 4.6, null], "900 K": [0.046, 0.46, 4.5, null]}}, "fermi_level_above_the_conduction_band_bottom_eV": {"300 K": [-0.06, 0.0, 0.13, null], "600 K": [-0.18, -0.06, 0.11, null], "900 K": [-0.32, -0.13, 0.08, null]}, "conductivity_mass_in_electron_masses": {"300 K": [0.6, 0.6, 0.61, null], "600 K": [0.6, 0.6, 0.61, null], "900 K": [0.61, 0.61, 0.62, null]}, "seebeck_mass_in_electron_masses": {"300 K": [0.59, 0.59, 0.6, null], "600 K": [0.59, 0.59, 0.6, null], "900 K": [0.6, 0.6, 0.6, null]}, "highest_power_factor_over_relaxation_time_1e10_W_per_m_K2_s": {"300 K": 3.2, "600 K": 9.0, "900 K": 16}, "doping_at_that_power_factor_per_cm3": {"300 K": 4e+19, "600 K": 1e+20, "900 K": 2e+20}, "seebeck_coefficient_at_that_power_factor_microvolt_per_K": {"300 K": -129, "600 K": -132, "900 K": -130}, "gap_of_these_bands_eV": 8.55}, "structure": {"cell": {"a": 5.222, "b": 5.338, "c": 9.063, "beta": 125.05}, "sites": [["Na", "4e", 0.239, 0.0468, 0.7497], ["Li", "2a", 0, 0, 0], ["Al", "2d", 0.5, 0, 0.5], ["F", "4e", 0.1816, 0.1935, 0.4605], ["F", "4e", 0.2674, 0.7225, 0.457], ["F", "4e", 0.3432, 0.0217, 0.2636]], "relaxed_in": "r²SCAN", "starting_structure": "a measured one from the Crystallography Open Database"}, "ground_state": {"method": "r²SCAN", "program": "dft", "energy_above_hull_meV_per_atom": 0, "magnetic_order": "none"}, "notes_on_the_results": {"notes": ["The bands have a gap of 8.55 eV, against a gap of 8.56 eV without spin–orbit coupling.", "Within 0.3 eV of their bottom, the conduction bands have minima at Γ (one valley).", "A null Seebeck coefficient at one doping is where the Fermi level would lie over 0.5 eV beyond the gap, which wasn't calculated.", "The remaining notes are on the crystal's structure and ground state.", "Learned potentials relaxed some other structures of this formula and put them higher, and DFT didn't calculate them, so one may still be lower."]}, "run_times": {"this_property": ["r²SCAN+SOC single point with band energies, 3 runs (20 atoms, 48 k-points): from 23 s (bands at 35 k-points) to 28 s (bands at 74 k-points) on 16 vCPUs (Intel Xeon), summing to 78 s.", "BoltzTraP2, band interpolation and Boltzmann transport (20 atoms, 22 bands, 148 irreducible k-points): 12 s on 4 vCPUs (AMD EPYC).", "BoltzTraP2, band interpolation and search for valleys (20 atoms, 22 bands, 148 irreducible k-points): 5 s on 4 vCPUs (AMD EPYC).", "Together these used 22 vCPU-minutes."]}}